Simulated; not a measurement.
{"formula": "RhS2O6F2", "space_group": "P-1", "property": "lattice thermal conductivity", "of": {"temperature_K": 300}, "method": {"name": "the phonons' Boltzmann equation with three-phonon, four-phonon and isotope scattering but none by spins, and wave-like tunnelling between branches, on forces from r²SCAN+rVV10", "program": "The DFT code, phono3py 4.13 and FourPhonon 1.3, with our own scripts for the force constants", "known_error": "In our tests near 300 K, some in PBEsol, crystals that were too anharmonic for this method or had imaginary modes came out at 0.3 to 4 times the measured value."}, "notes": ["The crystal is taken as perfectly ordered, and any mixing of its elements on one kind of site, as in a solid solution, would usually lower the conductivity, and greatly if their masses differ widely.", "The forces are those of the antiferromagnetic state that was calculated, at 0 K. Heat that the spins carry is left out, and so is their scattering of phonons. That scattering would lower the lattice's part, above all where the spins are disordered. In our test at 300 K, MnF₂, MnO and MnTe, and NiO and Fe₂O₃ with a U, came out at 0.7 to 1.4 times their measured conductivities, but Cr₂O₃ at 3.4 times.", "An element's sites are numbered in the order in which the structure lists them.", "Wavevectors q are in the reciprocal axes of the conventional cell.", "The remaining notes are on the crystal's structure and ground state.", "Without a U, the gap in r²SCAN+rVV10 of a compound with moments on an open d shell can be several times too narrow.", "r²SCAN+rVV10 can choose the wrong magnetic order, or give one to a crystal that really has none."], "caution": "Some of these results are doubtful; see the notes after them.", "structure": {"cell": {"a": 4.813, "b": 4.977, "c": 6.914, "alpha": 92.56, "beta": 90.91, "gamma": 118.11}, "sites": [["Rh", "1a", 0, 0, 0], ["S", "2i", 0.3414, 0.6764, 0.7635], ["O", "2i", 0.0557, 0.6893, 0.8179], ["O", "2i", 0.34, 0.3943, 0.7989], ["O", "2i", 0.3688, 0.0438, 0.1801], ["F", "2i", 0.3284, 0.6851, 0.5387]], "relaxed_in": "r²SCAN+rVV10", "starting_structure": "a calculated one from the Alexandria database"}, "values": {"conductivity_W_per_m_K": null}, "ground_state": {"method": "r²SCAN+rVV10", "program": "dft", "energy_above_hull_meV_per_atom": 46, "magnetic_order": "antiferromagnetic", "kind_of_order_is_decided_in_this_method": false}, "notes_on_the_results": {"notes": ["The conductivity isn't settled, since the calculation gives its phonons a mean width of 12.8% of their frequencies, which is too wide for the method, whose limit is 8%. That width may be the method's error, since the crystal has stiff bonds, with phonons up to 1342 cm⁻¹, and where such bonds swing, as in a molecular ion, this method can overstate four-phonon scattering. Without four-phonon scattering, whose calculated rates are unsure once they are so high, the mean width would be 3.2%. The fitted force constants give no imaginary phonon.", "Much of the heat would pass by tunnelling between modes, which this method overestimates in a crystal of weakly bound layers, chains or molecules. The solution itself came to 1.11 W/(m K), as a mean over directions. That and the figures below may be far off, and count as no values. In our tests, crystals that were too anharmonic mostly came out at 0.4 to 0.9 times their measured conductivities, but CuI at 4 times. The force constants were fitted to the forces in 70 randomly displaced supercells, with Born charges found by perturbation theory with PBEsol+U, on the crystal as relaxed in that, with a U of 3.5 eV on Rh.", "By direction, the solution came to 1.87 W/(m K) along a, 1.06 along b and 0.57 along c, and its principal values are 0.56, 0.89 and 1.87. The lowest lies 9° from c. The lowest isn't settled, since much of it is tunnelling between modes, which this method overestimates across weakly bound layers or chains.", "The heat capacity is 2.06 MJ/(m³ K). In displacements as large as classical thermal motion's, the cubic forces are 14% of the harmonic ones. The strongest bonds set that figure, which says little of a loosely held atom. Over all the modes, most of which carry little heat, the phonons' widths are on average 12.8% of their frequencies, and would be 3.2% without four-phonon scattering. Four-phonon collisions make 41% of the scattering of those that carry the heat.", "Half of the heat is carried by phonons below 45 cm⁻¹, and nine tenths below 282, in a spectrum that reaches 1342 and whose widest gap runs from 842 to 1035. Half is carried by free paths of over 4.2 nm, in modes that hold 1.3% of the heat capacity. Half is carried by phonons that are faster than 2.4 km/s, and half by those that live longer than 2.0 ps. These medians follow whichever modes still carry the heat, so more scattering can raise them.", "By frequency, in steps of 50 cm⁻¹ from zero, the shares of the heat are 55, 9, 5, 6, 9, 9, 2 and 0%, with 5% above 400. By branch, counted from the lowest at each wavevector, the first 6 carry 16, 24, 23, 1, 2 and 1%, and the other 27 together 33%.", "These are the 8 modes with the largest shares of the heat on this mesh of 847 wavevectors, each with its number of equivalent wavevectors, its frequency, speed and lifetime, and their joint share: branch 3 at q = (1/11, 0, 0), ×2, 33 cm⁻¹, 4.5 km/s, 9.9 ps, 3.2%; branch 3 at q = (1/11, −1/11, 0), ×2, 33 cm⁻¹, 4.7 km/s, 8.5 ps, 3.0%; branch 2 at q = (0, 1/11, 0), ×2, 16 cm⁻¹, 2.7 km/s, 26 ps, 2.9%; branch 2 at q = (1/11, 0, 0), ×2, 20 cm⁻¹, 3.1 km/s, 19 ps, 2.8%; branch 2 at q = (1/11, −1/11, 0), ×2, 18 cm⁻¹, 2.6 km/s, 25 ps, 2.6%; branch 3 at q = (1/11, −1/11, 1/7), ×2, 34 cm⁻¹, 4.3 km/s, 8.6 ps, 2.2%; branch 3 at q = (0, 1/11, 0), ×2, 26 cm⁻¹, 3.8 km/s, 8.6 ps, 1.9%; branch 3 at q = (0, 0, 1/7), ×2, 20 cm⁻¹, 3.0 km/s, 10 ps, 1.6%. The modes nearest Γ also stand for the longer waves that the mesh misses, so their shares, and those of the lowest frequencies, depend on the mesh. The four-phonon rates are sampled at random, so the lifetime and share of a mode that is scattered mostly that way can be far off.", "It would be 93% higher without four-phonon scattering, the same with one isotope of each element, and the same by relaxation times, which treat every collision as resisting the flow. The rise without four-phonon scattering is more than those collisions' share suggests, partly since it rests on modes with little other scattering, which are sampled coarsely. Tunnelling between modes gives 31% of it, or 0.35 W/(m K), which is left out of the shares of the heat above. Our own correction for the longest sound waves, which phono3py's mesh samples poorly, gives 9% of the conductivity. In grains of 100 nm, whose walls scatter every phonon, it is 1.01 W/(m K), or 91% as much. That includes 0.35 W/(m K) of tunnelling, which was calculated again with the walls' scattering added to the modes' widths. Of the heat in those grains, tunnelling aside, half is carried below 51 cm⁻¹ and nine tenths below 296, and the lowest three branches carry 58%. Tunnelling isn't calculated again for the mean values without four-phonon scattering and with one isotope of each element, but is held at 0.35 W/(m K).", "By the fitted force constants, the lowest optical mode at Γ is 79 cm⁻¹, with 62% of its kinetic energy on O (38% on O1 and 17% on O2), 26% on F and 12% on S; and the lowest mode of the waves that double the cell, at q = (0, 0, 1/2), is 27 cm⁻¹, moving the atoms mostly along b, with 38% of its kinetic energy on O (15% on O1 and 12% on O3), 37% on Rh and 21% on S. Under 40 cm⁻¹ the fit can be off by tens of cm⁻¹, and can hide a weak instability. A mode can be low because its atoms are heavy, so these shares needn't show which atom is held most loosely.", "At 300 K its phonons are strongly damped. Heat then also shifts their frequencies, which is left out, and can change the value by a third or more. The widths and the four-phonon share may be too high, and the conductivity too low, since the crystal has stiff bonds, with phonons up to 1342 cm⁻¹, and where such bonds swing, as in a molecular ion, this method can overstate four-phonon scattering.", "A separate calculation of its harmonic spectrum, by frozen waves, found no imaginary mode at its own wavevectors.", "The remaining notes are on the crystal's structure and ground state.", "The crystal's relaxation began in space group P-3 with 11 atoms in the primitive cell, and didn't keep that symmetry.", "The magnetic order is undecided, since the lowest states are too close to rank with confidence.", "The ground state leaves out spin–orbit coupling, which is strong on Rh, and can change or remove the moments, and with them the order and any gap."]}, "run_times": {"this_property": ["Drawing of randomly displaced supercells: 2 s on 4 vCPUs (Intel Xeon).", "r²SCAN+rVV10 single point, 74 runs (spin-polarised): from 12 s (88 atoms, 4 k-points) to 2.7 min (110 atoms, 8 k-points) on 16 vCPUs, summing to 75 min.", "PBEsol+U single point, 4 runs (22 atoms, spin-polarised): from 10 s (18 k-points, light settings) to 26 s (36 k-points) on 4 vCPUs (Intel Xeon), summing to 68 s.", "PBEsol+U search for the lowest filling of the orbitals, 2 runs (22 atoms, spin-polarised, light settings): 10 s (8 k-points) and 22 s (12 k-points) on 4 vCPUs (Intel Xeon).", "PBEsol+U relaxation, 3 runs (22 atoms, spin-polarised): from 9 s (32 k-points, 2 steps) to 29 s (36 k-points, 17 steps) on 16 vCPUs, summing to 64 s.", "PBEsol+U single point with band energies, 2 runs (22 atoms, 128 k-points, spin-polarised): 22 s (bands at 39 k-points) and 52 s (bands at 106 k-points) on 16 vCPUs (Intel Xeon).", "PBEsol+U DFPT permittivity and Born charges with their ground state (22 atoms, 48 k-points, further k-points of its own for the field's response, spin-polarised): 40 s on 16 vCPUs (Intel Xeon).", "phono3py and FourPhonon, phonon Boltzmann transport with three-phonon scattering and randomly sampled four-phonon processes, after a fit of force constants to given forces (11 atoms, 847 three-phonon q-points): 6.7 min on 16 vCPUs (AMD EPYC).", "Together these used 23 vCPU-hours."]}}